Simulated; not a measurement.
{"formula": "YFeAl5", "space_group": "P4/mmm", "property": "Bader charges", "method": {"name": "r²SCAN, with Bader's analysis of the density", "program": "our DFT code", "known_error": "In our tests on over 100 crystals, our DFT code's and VASP's mean charges of an element differed by 0.01 e in the median, and by about 0.3 e at most, in perchlorates, where our DFT code's match a calculation with all the electrons."}, "notes": ["Sites are numbered by element in the order of the structure's list, and are given only where an element's atoms differ by 0.05 e or more.", "A Bader charge is not an oxidation state: in a salt it's usually smaller, and in an alloy it also counts how the atoms share the space.", "Our own script averages the atoms' charges, and gives any maximum of the density on a bond between two like atoms of a non-metal or metalloid to those atoms.", "Electrons between the atoms, as in an electride, count as an atom's unless the density has a maximum there.", "The remaining notes are on the crystal's structure and ground state.", "r²SCAN puts the magnetic metals Cr, Fe and Co too low in energy beside many of their compounds, so one that has been made can seem unstable, most of all where that element is among its competing phases.", "r²SCAN can give a metal moments that are too large, or that the real one lacks, and can choose the wrong order."], "values": {"mean_charges_e": {"Y": 1.32, "Fe": -3.42, "Al": 0.42}, "charges_of_unlike_sites_e": {"Al1": -0.64, "Al2": 0.68}, "mean_basin_volumes_Å3": {"Y": 15.3, "Fe": 29.2, "Al": 15.6}}, "structure": {"cell": {"a": 4.223, "c": 6.867}, "sites": [["Y", "1a", 0, 0, 0], ["Fe", "1b", 0, 0, 0.5], ["Al", "1c", 0.5, 0.5, 0], ["Al", "4i", 0, 0.5, 0.3114]], "relaxed_in": "r²SCAN", "starting_structure": "a calculated one from the Alexandria database"}, "ground_state": {"method": "r²SCAN", "program": "our DFT code", "energy_above_hull_meV_per_atom": 37, "magnetic_order": "antiferromagnetic"}, "run_times": {"this_property": ["Our DFT code, r²SCAN single point with Bader charges (14 atoms, 392 k-points, spin-polarised): 15 s on 16 vCPUs (AMD EPYC)."]}}